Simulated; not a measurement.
{"formula": "K3InBr4", "space_group": "I4/mmm", "property": "refractive index and optical absorption", "method": {"name": "r²SCAN+rVV10 by independent particles, moved to HSE06's gap, without excitons, local fields, phonons or spin–orbit coupling", "program": "dft", "known_error": "In our tests on 54 crystals with direct gaps over 1.2 eV, it missed the refractive index measured below the gap by 3% on average, while Abbe numbers were about a quarter too high, and absorption near the edge was often only half the measured."}, "notes": ["The onsets share the error of HSE06's gap. In our tests on 31 oxides and halides of Zn, Cd, Ga, In, Ge, Sn or Sb, HSE06's gap was nearly always narrower than the measured one, by 0.55 eV on average.", "Coordinates of k are in the reciprocal axes of the conventional cell.", "The remaining notes are on the crystal's structure and ground state.", "The gap of a halide in r²SCAN+rVV10 is typically 25 to 35% too narrow, by our tests."], "caution": "Some of these results are doubtful; see the notes after them.", "values": {"refractive_index_at_long_wavelengths": 1.85, "electronic_permittivity": 3.43, "refractive_index_at_589_nm": 1.95, "refractive_index_at_589_nm_by_polarisation": {"across c": 1.99, "along c": 1.86}, "birefringence_at_long_wavelengths": 0.073, "birefringence_at_589_nm": 0.129, "abbe_number": 9.4, "onset_of_direct_absorption_at_1_per_μm_eV": 3.0, "onset_above_band_gap_eV": 0.02, "onset_of_direct_absorption_at_10_per_μm_eV": 3.2, "direct_absorption_at_589_nm_per_μm": 0, "efficiency_of_an_ideal_solar_cell_0.5_μm_thick_by_direct_absorption_percent": 4.5}, "structure": {"cell": {"a": 6.537, "c": 13.107}, "sites": [["K", "2a", 0, 0, 0], ["K", "4d", 0, 0.5, 0.25], ["In", "2b", 0, 0, 0.5], ["Br", "4c", 0, 0.5, 0], ["Br", "4e", 0, 0, 0.248]], "relaxed_in": "r²SCAN+rVV10", "starting_structure": "a calculated one from the Alexandria database"}, "ground_state": {"method": "r²SCAN+rVV10", "program": "dft", "energy_above_hull_meV_per_atom": 17, "magnetic_order": "none"}, "notes_on_the_results": {"notes": ["Every transition is moved up by 0.42 eV, which makes the least direct gap 3.00 eV, as in HSE06. That is also its band gap, to within 0.02 eV.", "The transition across r²SCAN+rVV10's least direct gap, at the zone-boundary point k = (0.5, 0.5, 0), is allowed: its Kane energy 2|p|²/m is 2.79 eV, as a mean over polarisations (4.2 across c and 0.00 along c).", "Some polarisation reaches 1 per μm at 3.00 eV, and at 3.62 eV all of them do, a spread of 0.62 eV. By axis, it is first reached at 3.00 eV across c and 3.62 eV along c.", "Up to 10 eV, the mean ε₂, smoothed by 0.1 eV, has peaks of 3.0 at 4.1 eV, 4.4 at 6.3 eV and 3.8 at 9.2 eV.", "Sunlight (AM1.5G) offers 2.0 mA/cm² above the band gap of 2.98 eV, of which a film 500 nm thick on a mirror, with no reflection at its front, absorbs 1.8. With only the radiative loss of a perfect absorber with that gap, a film's efficiency would be 4.5%.", "Spin–orbit coupling, which is left out, narrows the band gap by 0.08 eV, and may move the onsets by as much."]}, "run_times": {"this_property": ["HSE06 single point with band energies (8 atoms, 32 k-points, bands at 2 k-points): 16 s on 16 vCPUs (Intel Xeon).", "r²SCAN+rVV10 single point with independent-particle optics (8 atoms, 75 k-points, 83 bands, k·p interpolation between the k-points): 31 s on 4 vCPUs (Intel Xeon).", "r²SCAN+rVV10 single point with independent-particle optics (8 atoms, 75 k-points, 1 k-point for the optics, 20 empty bands): 19 s on 4 vCPUs (Intel Xeon).", "Together these used 7.6 vCPU-minutes."]}}